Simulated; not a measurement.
{"step": "CoCl2* + H* → CoCl* + HCl*", "covered_by": "H*, 12 in the cell, or 10.8 a nm²", "face": "CoSi₂(111)", "about": "Part of a network of reactions for the thermal atomic layer deposition of CoSi2 on itself. The slab was cut from the crystal at rev-vdW-DF2's lattice (a = 5.349 Å), and is 10.7 Å thick, with its lowest 50% of atoms held and Si outermost. In rev-vdW-DF2 it had the lowest surface energy of 18 endings of 9 low-index faces that aren't polar, each in its smallest cell, at chemical potentials midway between those of the film's equilibria with its two neighbouring solids. In rev-vdW-DF2's tests of this slab with Cl, CO and an adatom, a finer k-mesh than the energies' moved an energy of adsorption by up to 0.02 eV (1.6%), a wider cell (where the site was the same) by 0.01 eV (1.2%), and more held layers by 0.09 eV (7.5%), where the percentages are of those energies' mean size.", "method": "Plane-wave PAW DFT in our DFT code. rev-vdW-DF2 made the structures and vibrations, from starts that learned potentials proposed, and r²SCAN+rVV10, optB88-vdW and RPBE are single points on those structures. optB88-vdW is close kin to rev-vdW-DF2, so their agreement shows little. RPBE has no dispersion, so it binds large fragments too weakly, to the slab and to each other. A star marks what is adsorbed. Energies are electronic, with no zero-point energy unless they say so. PET-MAD ran with D3 dispersion. The slab is Co36Si72, with its lowest 54 atoms held, in a cell of 1.12 nm² by 27.5 Å, with a dipole correction. Its k-mesh is 2×2 shifted for structures and 3×3 shifted for energies, which are extrapolated from a Gaussian smearing of 0.2 eV. Each energy had a search for lower electronic states. rev-vdW-DF2's also tested for a magnet, and the other methods have spin only where it found one. In a bond or a structure the slab's atoms are marked (s) and the layer's (l), and z is from the slab's highest atom under the layer alone. Atoms count as bonded within 1.22 times the sum of their covalent radii plus 0.1 Å, and hollows of different stacking aren't told apart. Wavenumbers are with the slab held still, so by the reduced mass the stretch of a bond to one of its atoms is too low, by up to about half where that atom is much the lighter. The layer is held still too, so the stretch of a heavy atom's bond to one of its light atoms can be several times too low. The layer's copies are spectators, and whatever the equation names is added to them. Every structure has that same count, which stay whole on the slab but are arranged anew, and its energy is taken against the layer alone, as its own search arranged it, which needn't be the lowest way. What is added can squeeze the spectators into the rest of a small cell, which can cost more than on a wide face at this coverage. Only a metal atom that is added, bare or in a complex, may bond to spectators, and not if one of its ligands is their like. Any other bond to one counts as another species, and so as another step. Whether such a layer would form, or last at a process's temperature, isn't tested here. Each reactant and product is at its lowest found, in a cell of its own with the whole layer. But CoCl2* was sought by landing the free molecule, so a lower form may lie behind a barrier. A path may pass through such a form, and the values still count from the given one.", "the_layer_alone_in_rev-vdW-DF2": {"copies_by_their_bonds": {"H to 1 Co and 1 Si": 9, "H to 1 Si": 3}}, "search": "The learned potential PET-MAD began 18 scans and 40 guesses with the bonds half made, tried tops in 112 further arrangements of the spectators, and refined the lowest. DFT tried 3 of its lowest paths, and a lower one may exist. Moves between sites, of the spectators too, are taken to be faster than the step.", "known_errors": ["Against 15 barriers of small molecules on Ru, Rh, Ir and NiAl, derived from measurements (three are those of functionals that match molecular beams, one of them RPBE), the mean absolute error was 0.41 eV (46% of the mean size) in rev-vdW-DF2, 0.50 (55%) in r²SCAN+rVV10, 0.35 (39%) in optB88-vdW and 0.16 (18%) in RPBE. On average rev-vdW-DF2 put the 7 from the gas 0.56 eV (77%) too low, the 5 splittings on the surface 0.29 eV (31%) too low and the 3 recombinations 0.28 eV (22%) too high. In rev-vdW-DF2, 29 differences between them of over 0.2 eV (0.87 on average) were 58% off, and 86% had the right sign. So rev-vdW-DF2 missed our pass mark (0.2 eV and 25%, with differences under 50% off and 85% right in sign). RPBE met it. Trends between faces are barely tested. No measured case had a halogen, a precursor or a large ligand, or was on Mo or a silicide.", "In all 26 whole reactions that were checked against tabulated enthalpies (of metal halides, carbonyls and RuO₄), all four methods put the way from the gaseous precursor to the film too far uphill, by a mean 1.6 to 1.9 eV a molecule (47% to 57% of the mean size). Their spread doesn't show this error, and how it's shared among the steps is unknown.", "That check is of clean faces. Among spectators only two values were checked, water's binding among O on Ru and CO's barrier to burning among O on Rh (with 0.44 of a layer, against the measured 0.5), and the mean absolute error was 0.18 eV (20% of the mean size) in rev-vdW-DF2, 0.33 (37%) in r²SCAN+rVV10, 0.18 (21%) in optB88-vdW and 0.27 (30%) in RPBE. These are too few for a pass.", "A lower arrangement may exist. A fragment that is no step's reactant has seldom had such a start.", "Of 161 random states and tops on covered faces, a search twice as long from another seed found one lower by over 0.1 eV for 29 (18%), by 1.12 eV at most, and only a higher one for 25. It found one for 1 of the 2 that had none.", "In 14 random cases with no spin in the narrower cells, VASP's r²SCAN+rVV10 gave the saddles' heights over their two ends within 0.008 eV of this program's on average (1.0% of their mean size), and 0.04 eV at worst."], "outcome": "The top is a saddle that was converged on DFT's forces, with a negative curvature along its mode. DFT relaxations from its two sides gave the structures before and after it. Those could stop at 0.05 eV/Å, so either may be a shelf and no true minimum.", "top_above_the_reactants_eV": {"covered": {"rev-vdW-DF2": 1.45, "r²SCAN+rVV10": 1.45, "optB88-vdW": 1.46, "RPBE": 1.27, "range": "0.19 eV, 13% of their mean size (0.01 eV without RPBE)"}, "clean": {"rev-vdW-DF2": 1.07, "r²SCAN+rVV10": 1.08, "optB88-vdW": 1.04, "RPBE": 0.91}}, "top_above_the_products_eV": {"covered": {"rev-vdW-DF2": 0.54, "r²SCAN+rVV10": 0.39, "optB88-vdW": 0.51, "RPBE": 0.58, "range": "0.19 eV, 38% of their mean size (0.15 eV without RPBE)"}, "clean": {"rev-vdW-DF2": 0.05, "r²SCAN+rVV10": -0.23, "optB88-vdW": 0.07, "RPBE": 0.15}}, "reaction_energy_eV": {"covered": {"rev-vdW-DF2": 0.91, "r²SCAN+rVV10": 1.06, "optB88-vdW": 0.95, "RPBE": 0.69, "range": "0.37 eV, 41% of their mean size (0.15 eV without RPBE)", "signs": "agree"}, "clean": {"rev-vdW-DF2": 1.02, "r²SCAN+rVV10": 1.31, "optB88-vdW": 0.97, "RPBE": 0.76}}, "rise_of_the_top_from_the_clean_face_eV": {"rev-vdW-DF2": 0.47, "r²SCAN+rVV10": 0.54, "optB88-vdW": 0.45, "RPBE": 0.57, "range": "0.12 eV, 24% of their mean size (0.09 eV without RPBE)", "signs": "agree"}, "rates": {"about": "By transition-state theory, at kT/h over the highest in free energy of the top and the two sides, with no tunnelling, diffusion or count of equivalent paths. Where two fragments meet, a constant is per site, and is to be multiplied by both coverages. The adsorbate's atoms vibrate harmonically on a rigid slab, with imaginary modes and those under 50 cm⁻¹ raised to that, which understates the entropy of what is loosely bound. They leave out the layer's own vibrations and the entropy of its arrangements.", "°C": [200, 300, 400], "forward": {"rev-vdW-DF2_zero_point_change_to_the_top_eV": -0.06, "rev-vdW-DF2_prefactor_over_the_top_at_300_°C_per_s": "2.7e+13", "log10_rate_constant_per_s": {"rev-vdW-DF2": [-1.4, 1.2, 3.1], "r²SCAN+rVV10": [-1.4, 1.2, 3.1], "optB88-vdW": [-1.5, 1.1, 3.0], "RPBE": [0.5, 2.8, 4.4], "range": [2.0, 1.7, 1.4], "range_without_RPBE": [0.1, 0.1, 0.1]}}, "backward": {"rev-vdW-DF2_zero_point_change_to_the_top_eV": -0.05, "rev-vdW-DF2_prefactor_over_the_top_at_300_°C_per_s": "2.0e+12", "log10_rate_constant_per_s": {"rev-vdW-DF2": [7.1, 8.1, 8.7], "r²SCAN+rVV10": [8.8, 9.4, 9.8], "optB88-vdW": [7.4, 8.2, 8.9], "RPBE": [6.7, 7.7, 8.4], "range": [2.1, 1.7, 1.4], "range_without_RPBE": [1.7, 1.3, 1.1]}}}, "in_rev-vdW-DF2": {"apart": {"CoCl2*": "Co to 3 Co and 4 Si; Cl to 1 Si (×2); Co to a spectator's H", "H*": "H to 1 Si", "CoCl*": "Co to 3 Co and 4 Si; Cl to 1 Si; Co to a spectator's H (×2)", "HCl*": "it lies clear of the slab"}, "along_the_path": {"before": {"eV_against_the_top_on_the_structures_mesh": -1.23, "parting_Co1–Cl2_Å": 2.43, "forming_Cl2–H4_Å": 3.0, "bonded": "Co to 3 Co and 4 Si; Cl to 1 Si (×2); H to 1 Si"}, "top": {"eV_against_the_top_on_the_structures_mesh": 0.0, "parting_Co1–Cl2_Å": 2.75, "forming_Cl2–H4_Å": 1.41, "bonded": "Co to 3 Co and 4 Si; Cl to 1 Si"}, "after": {"eV_against_the_top_on_the_structures_mesh": -0.11, "parting_Co1–Cl2_Å": 3.66, "forming_Cl2–H4_Å": 1.33, "bonded": "Co to 3 Co and 4 Si; Cl to 1 Si"}}, "at_the_top": {"bonds_to_the_slab_Å": {"Co1–Si(s)": [2.25, 2.3, 2.32, 2.42], "Co1–Co(s)": [2.54, 2.6, 2.63], "Cl3–Si(s)": [2.19]}, "own_bonds_Å": {"Co1–Cl3": 2.5, "Cl2–H4": 1.41}, "bader_charge_e": -0.82, "bader_charges_e": {"Co1": -0.01, "Cl2": -0.34, "Cl3": -0.66, "H4": 0.19}, "work_function_eV": {"the_layer_alone": 4.57, "with_it": 5.06}, "moment_of_the_cell_μB": 0.75, "wavenumbers_cm-1": "50i 45 76 93 128 173 203 216 276 442 665 1595", "to_the_nearest_spectators_Å": ["Co1–H(l) 2.93", "Co1–H(l) 3.00", "Cl3–H(l) 3.02"], "structure_Å": "Co1 0.00 0.00 0.67; Cl2 -1.07 -0.80 3.08; Cl3 1.73 1.03 2.17; H4 -1.23 0.15 2.06; Si(s) 0.11 0.03 -1.62; Co(s) -1.83 -1.10 -0.70; Co(s) 0.09 2.20 -0.70; Co(s) 1.97 -1.07 -0.69; Si(s) 2.02 1.14 0.00; Si(s) -1.82 1.11 -0.05; Si(s) 0.08 -2.18 -0.12; H(l) -2.51 -1.51 0.71; H(l) 0.07 3.00 0.72; H(l) 4.04 2.33 0.73"}}, "notes": ["Where a top lies below the reactants or the products, the barrier is only the rise to the higher of those."], "doubts": ["Some of these results are doubtful; see the notes after them."], "notes_on_the_results": {"doubts": ["On the clean face, the new bond has already formed in the minimum before the top. DFT didn't follow the way there, so the barrier may be too low."]}, "run_times": ["a search for a fragment's layers with the learned potential PET-MAD (134 atoms): 1,707 s on 16 vCPUs (AMD EPYC).", "anneals by molecular dynamics, and relaxations with a learned potential, and not DFT (120 atoms): 94 s on one shared H100.", "relaxations with a learned potential, and not DFT (120 atoms): 1 s on one shared H100.", "rev-vdW-DF2 relaxation of a slab in our DFT code, 5 runs (120 atoms): 44 to 136 s each on 16 vCPUs (AMD EPYC, Intel Xeon).", "rev-vdW-DF2 single point on a slab in our DFT code, with a search for lower electronic states, 3 runs (120 atoms): 33 to 301 s each on 16 vCPUs (AMD EPYC).", "a search for a fragment's poses with the learned potential PET-MAD (111 atoms): 1,272 s on 16 vCPUs (AMD EPYC).", "a search for a step's saddles with the learned potential PET-MAD, 2 runs (112 to 124 atoms): 3,383 to 3,822 s each on 16 vCPUs (AMD EPYC).", "a search for a fragment's poses among spectators with the learned potential PET-MAD (123 atoms): 655 s on 16 vCPUs (Intel Xeon).", "rev-vdW-DF2 search for a saddle and its ends in our DFT code, with the learned potential PET-MAD choosing the steps (124 atoms): 1,925 s on 16 vCPUs (Intel Xeon).", "r²SCAN+rVV10 single point on a slab in our DFT code, with a search for lower electronic states (120 atoms): 138 s on 16 vCPUs (AMD EPYC).", "optB88-vdW single point on a slab in our DFT code, with a search for lower electronic states (120 atoms): 64 s on 16 vCPUs (AMD EPYC).", "RPBE single point on a slab in our DFT code, with a search for lower electronic states (120 atoms): 36 s on 16 vCPUs (AMD EPYC).", "rev-vdW-DF2 single point on a slab in our DFT code, with a search for lower electronic states (124 atoms): 228 s on 32 vCPUs (AMD EPYC).", "r²SCAN+rVV10 single point on a slab in our DFT code, with a search for lower electronic states (124 atoms): 191 s on 32 vCPUs (AMD EPYC).", "optB88-vdW single point on a slab in our DFT code, with a search for lower electronic states (124 atoms): 139 s on 32 vCPUs (AMD EPYC).", "RPBE single point on a slab in our DFT code, with a search for lower electronic states (124 atoms): 302 s on 32 vCPUs (Intel Xeon).", "rev-vdW-DF2 force constants of an adsorbate by finite differences in our DFT code (124 atoms): 551 s on 16 vCPUs (AMD EPYC)."]}